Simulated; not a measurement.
{"formula": "RbReCl4", "space_group": "Cmcm", "property": "relaxed structure and formation energy", "method": {"name": "r²SCAN+rVV10", "program": "dft"}, "notes": ["A learned potential took the relaxation's first steps, and DFT finished it. No distortion of lower symmetry was looked for, except any that an order of spins or orbitals brings, so the crystal may be unstable against one.", "The values with spin–orbit coupling rest on a further run, with no atom moved. All the others leave it out.", "The hull is built from a list of measured and predicted phases of these elements, in the same method. Most of those were relaxed by a learned potential and then loosely by DFT, which in a few left the potential's cell as it was.", "In our tests the cohesive energies of 22 transition metals missed by 0.4 eV per atom on average, and a compound carries its elements' errors in proportion.", "A label such as Rb1 counts that element's sites, in the structure's order.", "The formation energy is relative to bcc Rb, hcp Re and Cl₂ molecules.", "Our list of phases has no other structure of this formula, so none was compared.", "The gap of a halide in r²SCAN+rVV10 is typically 25 to 35% too narrow, by our tests."], "values": {"formation_energy_eV_per_atom": -1.413, "energy_above_hull_meV_per_atom": 46, "cohesive_energy_eV_per_atom": 3.76, "band_gap_eV": 1.15, "gap_is_direct": false, "least_direct_gap_eV": 1.17, "density_g_per_cm3": 4.45, "volume_Å3_per_atom": 25.73, "magnetic_order": "none", "formation_energy_with_spin_orbit_eV_per_atom": -1.404, "band_gap_with_spin_orbit_eV": 1.12, "least_direct_gap_with_spin_orbit_eV": 1.15, "dimensions_of_bonding": 3, "is_polar": false, "nearest_neighbours_Å": {"Re–Cl": 2.31, "Rb–Cl": 3.2}, "neighbours": {"Rb1": "11 Cl at 3.20 to 3.84 Å", "Rb2": "10 Cl (8 at 3.24 to 3.48 and 2 at 3.96 Å) [2 more Cl at 4.12 Å]", "Re1 and Re2": "5 Cl at 2.31 to 2.60 Å and 2 Re at 2.43 to 2.44 Å", "Cl1": "1 Re at 2.60 Å and 5 Rb (1 at 3.26 and 4 at 3.96 Å)", "Cl2": "2 Re at 2.42 Å (60° apart)", "Cl3": "2 Re at 2.43 Å (60° apart) and 3 Rb (2 at 3.43 and 1 at 3.84 Å)", "Cl4 and Cl5": "1 Re at 2.32 to 2.58 Å and 3 Rb at 3.20 to 3.56 Å", "Cl6": "1 Re at 2.31 Å and 2 Rb at 3.26 and 3.40 Å"}, "lowest_mixture_of_other_formulas": [{"formula": "Rb2ReCl6", "space_group": "Fm-3m", "share_of_atoms": 0.75, "formation_energy_eV_per_atom": -1.675, "structure_is_by_analogy": true}, {"formula": "ReCl3", "space_group": "R-3m", "share_of_atoms": 0.222, "formation_energy_eV_per_atom": -0.916, "structure_is_from": "the Materials Project"}, {"formula": "Re", "share_of_atoms": 0.028}], "energy_above_that_mixture_meV_per_atom": 46}, "structure": {"cell": {"a": 10.386, "b": 14.893, "c": 11.979}, "sites": [["Rb", "4c", 0, 0.2451, 0.25], ["Rb", "8e", 0.2465, 0, 0], ["Re", "4c", 0, 0.8515, 0.25], ["Re", "8f", 0, 0.2902, 0.6486], ["Cl", "4c", 0, 0.0263, 0.25], ["Cl", "4c", 0, 0.5695, 0.25], ["Cl", "8f", 0, 0.1488, 0.5474], ["Cl", "8f", 0, 0.3766, 0.0384], ["Cl", "8g", 0.2194, 0.8819, 0.25], ["Cl", "16h", 0.2184, 0.3053, 0.6198]], "relaxed_in": "r²SCAN+rVV10", "before_relaxation": {"source": "a calculated one from the Materials Project", "space_group": "Cmcm", "cell": {"a": 10.604, "b": 14.994, "c": 12.274}, "sites": [["Rb", "4c", 0, 0.2473, 0.25], ["Rb", "8e", 0.2518, 0, 0], ["Re", "4c", 0, 0.8539, 0.25], ["Re", "8f", 0, 0.2877, 0.6504], ["Cl", "4c", 0, 0.0273, 0.25], ["Cl", "4c", 0, 0.5727, 0.25], ["Cl", "8f", 0, 0.1468, 0.5517], ["Cl", "8f", 0, 0.3731, 0.0342], ["Cl", "8g", 0.2156, 0.8839, 0.25], ["Cl", "16h", 0.2144, 0.3032, 0.6216]]}}, "notes_on_the_results": {"notes": ["Through its 5 Cl, each Re shares corners with 2 Re (Re–Cl–Re 60°). That count leaves out Rb.", "The relaxed crystal is itself among the listed phases, one from the Materials Project, and the Materials Project or the COD lists a sample in its space group.", "No lower state came from starting with parallel or opposed spins.", "The band gap is indirect, from Γ to the zone-boundary point k = (0, 1, 0). The least direct gap lies at Γ. Here k is in the reciprocal axes of the conventional cell."], "on_the_method": {"known_error": "On compounds with a large volume per atom in our tests, it missed measured formation enthalpies by 0.06 eV per atom and volumes by 1.7% on average. Its competing phases and elements may have used any of our builds. Put on one zero, their energies agreed within 0.13 meV per atom in nine of ten, but about one magnetic run in fifty ended in another state."}}, "run_times": {"relaxation_and_ground_state": ["The learned potential PET-MAD, first guess at the structure, which DFT may not use (36 atoms): 13 s on 4 vCPUs (AMD EPYC).", "r²SCAN+rVV10 single point, 3 runs (36 atoms): from 15 s (48 k-points) to 19 s (8 k-points, spin-polarised, light settings) on 16 vCPUs (AMD EPYC), summing to 53 s.", "r²SCAN+rVV10 single point, 2 runs (36 atoms, 8 k-points): 15 s (light settings) and 15 s on 4 vCPUs (AMD EPYC).", "r²SCAN+rVV10 relaxation (36 atoms, 16 k-points, 6 steps): 18 s on 16 vCPUs (AMD EPYC).", "r²SCAN+rVV10 single point with band energies, 2 runs (36 atoms, 16 k-points): 18 s (bands at 19 k-points) and 21 s (bands at 36 k-points) on 16 vCPUs (AMD EPYC).", "r²SCAN+rVV10+SOC single point with band energies (36 atoms, 8 k-points, bands at 9 k-points): 25 s on 16 vCPUs (AMD EPYC).", "Together these used 39 vCPU-minutes."]}}